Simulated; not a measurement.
{"material": "amorphous Ga₂Zr₂O₇ on GaN", "family": "amorphous insulators on GaN and silicon carbide", "design": {"channel": "GaN", "host": "Zr", "guest": "Ga", "share": 0.5, "nitrogen": 0}, "what": "one cell of amorphous Ga₂Zr₂O₇", "formula": "Ga20Zr20O70", "method": "Quenched from the melt with the learned potential PET-MAD, which also gave the vibrations, and relaxed with its cell in r²SCAN (our DFT code). The gap with vibrations is from one snapshot, so its difference from the gap at rest is noisy. A gap is at Γ. It passes over one filled level for every 20 anions, and up to as many empty ones that are spread over fewer than ten atoms. The optical permittivity is from r²SCAN in VASP.", "check_against_measurements": {"summary": "Barriers for holes were compared with 18 photoemission values from three groups, mostly of simple oxides on GaN. A change of insulator within one group's values was 0.63 eV off, against 1.03 eV for predicting no change, but among the metal oxides alone it was hardly better than predicting no change. Barriers for electrons failed the same check (1.6 eV off, no better than no change), and oxynitrides, the interface's own dipole and the other properties are unchecked.", "properties": {"barrier for holes": {"bar": "missed, with an error in a change of 0.63 eV, where 0.5 was allowed and predicting no change gives 1.03", "least_change_taken_as_resolved": "0.65 eV"}}, "failed": {"barrier for electrons": "an error in a change of 1.63 eV, against a bar of 0.50 and 1.60 for predicting no change"}}, "known_limit": "Against 12 measured cases on GaN and SiC, ten of this method's conduction edges were within about 0.8 eV, as often high as low. MgO's was about 3 eV too low, and that of an oxide of Al and Ti 1.5 eV too high. So a change in the barrier for electrons between insulators was no better than predicting none.", "caveats": ["By our own rule, a cell is partly crystallised if its cations' strongest Bragg peak is over half a perfect crystal's. Glassy ones have 0.15 to 0.4 of it, and some lie between.", "The hybrid's gaps of these glasses can miss those of real films by about 2 eV either way. Silica's is 9.9 eV against a measured 8.9 (Afanas'ev and Stesmans, 2000), and MgO's barriers on GaN are 2.3 eV for holes and 0.1 for electrons, against a measured 1.2 and 2.8 (Supardan and colleagues, 2019)."], "quench_ps": 13.8, "partly_crystallised": false, "density_g_cm3": 4.694, "optical_permittivity_zz": 3.623, "gap_ev": {"r2scan": 3.812, "hse06": 4.902, "dielectric_dependent_pbe0": 5.9, "dielectric_dependent_pbe0_with_vibrations": 5.423}, "cations": {"Ga": {"anions_around": 4.45, "median_bond_angstrom": 1.882}, "Zr": {"anions_around": 6.45, "median_bond_angstrom": 2.133}}, "largest_force_left_ev_angstrom": 0.021, "structure_from_learned_potential": {"lattice_angstrom": [[11.572, 0.0, 0.0], [0.0, 11.572, 0.0], [0.0, 0.0, 11.572]], "sites_fractional": [["Ga", 0.3874, 0.4046, 0.8869], ["O", 0.3055, 0.2069, 0.4622], ["O", 0.1095, 0.7543, 0.2742], ["Zr", 0.0975, 0.7237, 0.0886], ["O", 0.1697, 0.0253, 0.5944], ["Zr", 0.1549, 0.8324, 0.5632], ["O", 0.2176, 0.4811, 0.5726], ["O", 0.5359, 0.9374, 0.6262], ["Zr", 0.7443, 0.6581, 0.4149], ["O", 0.4391, 0.0107, 0.4046], ["O", 0.2079, 0.5383, 0.3315], ["O", 0.508, 0.7472, 0.0623], ["O", 0.0339, 0.4518, 0.4416], ["Zr", 0.0493, 0.5423, 0.6061], ["O", 0.1072, 0.9751, 0.8665], ["Ga", 0.734, 0.1762, 0.4671], ["O", 0.2448, 0.3741, 0.9548], ["Zr", 0.1207, 0.7863, 0.8256], ["O", 0.0403, 0.4795, 0.7621], ["O", 0.65, 0.5044, 0.4492], ["Zr", 0.2043, 0.9849, 0.0429], ["O", 0.7709, 0.0503, 0.564], ["O", 0.8236, 0.7951, 0.4744], ["Zr", 0.3701, 0.6576, 0.9918], ["O", 0.418, 0.3732, 0.3904], ["Ga", 0.0811, 0.396, 0.1599], ["O", 0.045, 0.3588, 0.0084], ["Ga", 0.7386, 0.1351, 0.9197], ["O", 0.9668, 0.7755, 0.8961], ["Zr", 0.3021, 0.6838, 0.3148], ["O", 0.2989, 0.1426, 0.9999], ["O", 0.4387, 0.8177, 0.2869], ["Zr", 0.3438, 0.5923, 0.6464], ["Ga", 0.7885, 0.8262, 0.142], ["Zr", 0.8735, 0.3216, 0.0408], ["O", 0.0616, 0.8976, 0.1048], ["Ga", 0.2012, 0.0534, 0.7509], ["Ga", 0.8336, 0.8586, 0.8754], ["O", 0.8015, 0.4736, 0.0516], ["O", 0.2299, 0.971, 0.2215], ["O", 0.1176, 0.1844, 0.8112], ["O", 0.28, 0.8188, 0.4402], ["Ga", 0.1681, 0.2368, 0.9592], ["O", 0.771, 0.1763, 0.0848], ["O", 0.535, 0.9433, 0.8762], ["Zr", 0.5611, 0.3348, 0.67], ["Ga", 0.8634, 0.5769, 0.1468], ["O", 0.7052, 0.7144, 0.2325], ["O", 0.4656, 0.287, 0.8135], ["O", 0.4676, 0.5909, 0.2629], ["Ga", 0.5691, 0.8931, 0.0246], ["Ga", 0.7731, 0.4389, 0.548], ["O", 0.1703, 0.6762, 0.6818], ["Ga", 0.9924, 0.0993, 0.895], ["O", 0.582, 0.2256, 0.5346], ["O", 0.082, 0.1028, 0.3444], ["Ga", 0.1709, 0.1255, 0.477], ["O", 0.8633, 0.5751, 0.3067], ["O", 0.0971, 0.264, 0.504], ["O", 0.2276, 0.8245, 0.9741], ["O", 0.6387, 0.1497, 0.3349], ["Zr", 0.0369, 0.5985, 0.3452], ["Zr", 0.0525, 0.9403, 0.2807], ["O", 0.7137, 0.3927, 0.6855], ["O", 0.4454, 0.5073, 0.9874], ["O", 0.0406, 0.5509, 0.1588], ["O", 0.6463, 0.1279, 0.7771], ["O", 0.7776, 0.8839, 0.7241], ["Zr", 0.8889, 0.9072, 0.5721], ["Ga", 0.5477, 0.7185, 0.216], ["O", 0.3842, 0.6121, 0.4647], ["O", 0.5964, 0.7452, 0.4392], ["O", 0.2435, 0.8795, 0.7235], ["O", 0.4216, 0.9699, 0.091], ["O", 0.8618, 0.5683, 0.5499], ["Zr", 0.7529, 0.0751, 0.2237], ["O", 0.0688, 0.6833, 0.4926], ["Ga", 0.4389, 0.1323, 0.078], ["Ga", 0.671, 0.9982, 0.6826], ["O", 0.8735, 0.9387, 0.2292], ["Ga", 0.3882, 0.9732, 0.2542], ["O", 0.8532, 0.0165, 0.9058], ["Ga", 0.4923, 0.1198, 0.8438], ["O", 0.7273, 0.8285, 0.9902], ["O", 0.4729, 0.4726, 0.6337], ["O", 0.934, 0.3281, 0.2096], ["O", 0.0746, 0.1252, 0.0358], ["Zr", 0.2281, 0.38, 0.4285], ["O", 0.9118, 0.7227, 0.1173], ["O", 0.1488, 0.322, 0.2781], ["Zr", 0.4666, 0.8442, 0.4784], ["O", 0.8276, 0.3084, 0.476], ["O", 0.4097, 0.7593, 0.6215], ["O", 0.0125, 0.8472, 0.6776], ["O", 0.399, 0.721, 0.8348], ["Zr", 0.9789, 0.2635, 0.3719], ["O", 0.5643, 0.1532, 0.9845], ["O", 0.1574, 0.6284, 0.9386], ["Ga", 0.1538, 0.4835, 0.8683], ["O", 0.3009, 0.5028, 0.7929], ["O", 0.6523, 0.9453, 0.159], ["Ga", 0.4948, 0.5127, 0.4033], ["O", 0.8693, 0.231, 0.8897], ["O", 0.859, 0.1326, 0.3546], ["O", 0.3634, 0.0567, 0.775], ["Zr", 0.419, 0.8739, 0.7568], ["O", 0.4205, 0.1574, 0.2291], ["O", 0.2696, 0.6761, 0.1395], ["Zr", 0.466, 0.1952, 0.3924], ["O", 0.0282, 0.9095, 0.4558]]}, "structure_after_r2scan": {"lattice_angstrom": [[11.27, 0.32, -0.236], [0.32, 11.578, -0.153], [-0.236, -0.153, 11.78]], "sites_fractional": [["Ga", 0.3887, 0.4037, 0.8931], ["O", 0.3186, 0.2092, 0.4773], ["O", 0.1103, 0.7481, 0.2696], ["Zr", 0.0858, 0.7082, 0.0841], ["O", 0.1658, 0.0273, 0.5962], ["Zr", 0.1696, 0.8314, 0.5638], ["O", 0.2324, 0.4868, 0.5772], ["O", 0.5284, 0.931, 0.6293], ["Zr", 0.7496, 0.6525, 0.4243], ["O", 0.4445, 0.0086, 0.4006], ["O", 0.221, 0.539, 0.3361], ["O", 0.5042, 0.7429, 0.0519], ["O", 0.0436, 0.4594, 0.4403], ["Zr", 0.0556, 0.5519, 0.5992], ["O", 0.0912, 0.9734, 0.8681], ["Ga", 0.7431, 0.1765, 0.4706], ["O", 0.2356, 0.3683, 0.9285], ["Zr", 0.1169, 0.7916, 0.823], ["O", 0.0387, 0.49, 0.7508], ["O", 0.6554, 0.5018, 0.4525], ["Zr", 0.2039, 0.9784, 0.0379], ["O", 0.7672, 0.0493, 0.5656], ["O", 0.8335, 0.791, 0.4637], ["Zr", 0.3642, 0.6596, 0.9695], ["O", 0.4219, 0.3743, 0.3932], ["Ga", 0.0819, 0.3895, 0.1709], ["O", 0.0396, 0.348, 0.0232], ["Ga", 0.7215, 0.1353, 0.9321], ["O", 0.9647, 0.7731, 0.8986], ["Zr", 0.3009, 0.6856, 0.3036], ["O", 0.2918, 0.1414, 0.9995], ["O", 0.4425, 0.8124, 0.2822], ["Zr", 0.3553, 0.6021, 0.652], ["Ga", 0.7904, 0.8319, 0.1376], ["Zr", 0.8632, 0.3224, 0.0555], ["O", 0.0726, 0.8823, 0.0997], ["Ga", 0.1841, 0.0541, 0.7546], ["Ga", 0.8248, 0.8578, 0.8727], ["O", 0.7798, 0.4734, 0.0666], ["O", 0.2339, 0.9718, 0.2137], ["O", 0.0926, 0.1816, 0.8159], ["O", 0.268, 0.8333, 0.4159], ["Ga", 0.1548, 0.2375, 0.9583], ["O", 0.7648, 0.1811, 0.0983], ["O", 0.5293, 0.9449, 0.8778], ["Zr", 0.5699, 0.3291, 0.6764], ["Ga", 0.8161, 0.5901, 0.1599], ["O", 0.7024, 0.7068, 0.2214], ["O", 0.4663, 0.2901, 0.812], ["O", 0.4711, 0.5837, 0.2624], ["Ga", 0.5657, 0.8876, 0.0212], ["Ga", 0.7767, 0.4367, 0.5567], ["O", 0.1753, 0.6791, 0.6856], ["Ga", 0.9749, 0.0981, 0.9023], ["O", 0.5894, 0.2292, 0.535], ["O", 0.0966, 0.0993, 0.3527], ["Ga", 0.1848, 0.1275, 0.4867], ["O", 0.8651, 0.5703, 0.31], ["O", 0.1049, 0.2701, 0.5086], ["O", 0.2569, 0.833, 0.9472], ["O", 0.6435, 0.1457, 0.3398], ["Zr", 0.0429, 0.6003, 0.3388], ["Zr", 0.0697, 0.9343, 0.2841], ["O", 0.7239, 0.3881, 0.6892], ["O", 0.4403, 0.5059, 0.9982], ["O", 0.057, 0.5458, 0.1629], ["O", 0.6351, 0.1271, 0.7757], ["O", 0.7804, 0.8851, 0.7203], ["Zr", 0.8937, 0.9078, 0.562], ["Ga", 0.5398, 0.705, 0.2012], ["O", 0.3958, 0.6288, 0.4668], ["O", 0.6015, 0.7472, 0.4498], ["O", 0.2335, 0.8875, 0.7317], ["O", 0.4244, 0.9696, 0.0911], ["O", 0.8614, 0.5678, 0.5558], ["Zr", 0.7587, 0.0754, 0.2272], ["O", 0.0778, 0.6864, 0.4887], ["Ga", 0.4352, 0.1309, 0.0796], ["Ga", 0.6667, 0.999, 0.6784], ["O", 0.8868, 0.9371, 0.2248], ["Ga", 0.3951, 0.9711, 0.2508], ["O", 0.8375, 0.0137, 0.9183], ["Ga", 0.4815, 0.1244, 0.8414], ["O", 0.7243, 0.8218, 0.986], ["O", 0.4827, 0.4735, 0.6374], ["O", 0.9331, 0.3283, 0.2197], ["O", 0.0688, 0.1197, 0.0368], ["Zr", 0.2341, 0.3818, 0.4352], ["O", 0.9044, 0.7108, 0.1206], ["O", 0.1567, 0.3153, 0.287], ["Zr", 0.4588, 0.8431, 0.4739], ["O", 0.836, 0.3061, 0.4816], ["O", 0.367, 0.783, 0.6067], ["O", 0.0167, 0.8467, 0.6707], ["O", 0.42, 0.7112, 0.8095], ["Zr", 0.9856, 0.2596, 0.3756], ["O", 0.5571, 0.1546, 0.984], ["O", 0.1619, 0.6344, 0.9334], ["Ga", 0.1588, 0.4923, 0.8516], ["O", 0.3128, 0.5181, 0.8013], ["O", 0.6577, 0.9465, 0.156], ["Ga", 0.4964, 0.5133, 0.4051], ["O", 0.8485, 0.2304, 0.9043], ["O", 0.8682, 0.1278, 0.3605], ["O", 0.3515, 0.0625, 0.7739], ["Zr", 0.4142, 0.8776, 0.7562], ["O", 0.4231, 0.1583, 0.2287], ["O", 0.2733, 0.6832, 0.128], ["Zr", 0.4704, 0.1952, 0.3915], ["O", 0.0303, 0.9101, 0.4526]]}, "run_times": ["r²SCAN and HSE06 on the channel's crystal in our DFT code (4 atoms): 11 s on 16 vCPUs (Intel Xeon).", "melt, quench and vibrations of the glass with PET-MAD, 6 runs (110 atoms): 1,661 to 1,994 s each on 4 vCPUs (AMD EPYC).", "r²SCAN relaxation of the glass in our DFT code, 6 runs (110 atoms): 145 to 671 s each on 16 vCPUs (AMD EPYC, Intel Xeon).", "levels of the glass in our DFT code, once with HSE06 and twice with dielectric-dependent PBE0, 6 runs (110 atoms): 253 to 833 s each on 16 vCPUs (AMD EPYC, Intel Xeon).", "melt and quench of the insulator on the channel with PET-MAD, 10 runs (287 atoms): 957 to 2,162 s each on 16 vCPUs (AMD EPYC).", "r²SCAN relaxation of the stack in our DFT code, 10 runs (377 atoms): 324 to 609 s each on 16 vCPUs (AMD EPYC, Intel Xeon)."]}